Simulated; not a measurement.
{"formula": "Mg30ZnNiO32", "space_group": "P4/mmm", "property": "Bader charges", "method": {"name": "r²SCAN+U (U = 2.4 eV on Ni), with Bader's analysis of the density", "program": "our DFT code", "known_error": "In our tests on over 100 crystals, our DFT code's and VASP's mean charges of an element differed by 0.01 e in the median, and by about 0.3 e at most, in perchlorates, where our DFT code's match a calculation with all the electrons."}, "notes": ["Sites are numbered by element in the order of the structure's list, and are given only where an element's atoms differ by 0.05 e or more.", "A Bader charge is not an oxidation state: in a salt it's usually smaller, and in an alloy it also counts how the atoms share the space.", "Our own script averages the atoms' charges, and gives any maximum of the density on a bond between two like atoms of a non-metal or metalloid to those atoms.", "The remaining notes are on the crystal's structure and ground state.", "In our tests on oxides of divalent Mn or Ni, the gap in r²SCAN with a U was mostly too narrow, by up to 1.8 eV.", "r²SCAN+U can choose the wrong magnetic order, or give one to a crystal that really has none."], "caution": "The crystal's structure or ground state is in some doubt; see the notes after the results.", "structure": {"cell": {"a": 8.411, "c": 8.411}, "sites": [["Mg", "1a", 0, 0, 0], ["Mg", "1c", 0.5, 0.5, 0], ["Mg", "2e", 0, 0.5, 0.5], ["Mg", "2f", 0, 0.5, 0], ["Mg", "4j", 0.2501, 0.2501, 0], ["Mg", "4k", 0.2505, 0.2505, 0.5], ["Mg", "8s", 0.25, 0, 0.2502], ["Mg", "8t", 0.2505, 0.5, 0.2506], ["Zn", "1b", 0, 0, 0.5], ["Ni", "1d", 0.5, 0.5, 0.5], ["O", "2g", 0, 0, 0.2472], ["O", "2h", 0.5, 0.5, 0.2488], ["O", "4i", 0, 0.5, 0.25], ["O", "4l", 0.2502, 0, 0], ["O", "4m", 0.253, 0, 0.5], ["O", "4n", 0.2502, 0.5, 0], ["O", "4o", 0.249, 0.5, 0.5], ["O", "8r", 0.25, 0.25, 0.2504]], "relaxed_in": "r²SCAN+U (U = 2.4 eV on Ni)", "starting_structure": "a calculated one from the Materials Project"}, "values": {"mean_charges_e": {"Mg": 1.74, "Zn": 1.3, "Ni": 1.25, "O": -1.71}, "charges_of_unlike_sites_e": {"O1": -1.67, "O2": -1.66, "O3": -1.74, "O4": -1.74, "O5": -1.67, "O6": -1.74, "O7": -1.66, "O8": -1.74}, "mean_basin_volumes_Å3": {"Mg": 4.4, "Zn": 8.5, "Ni": 8.7, "O": 13.9}}, "ground_state": {"method": "r²SCAN+U", "program": "our DFT code", "energy_above_hull_meV_per_atom": 4, "magnetic_order": "ferromagnetic", "kind_of_order_is_decided_in_this_method": false}, "notes_on_the_results": {"notes": ["The remaining notes are on the crystal's structure and ground state.", "The magnetic order is undecided, since the lowest states are too close to rank with confidence. The spins lie 8.4 Å or more apart and hardly couple, so they would be paramagnetic at all but the lowest temperatures.", "The gap depends on the order: in r²SCAN+U and on the same k-points, another state, with opposed spins and no net moment, has a gap that is 0.07 eV wider."]}, "run_times": {"this_property": ["Our DFT code, r²SCAN+U single point with Bader charges (64 atoms, 96 k-points, spin-polarised): 91 s on 16 vCPUs (Intel Xeon)."]}}